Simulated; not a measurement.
{"formula": "BiO2", "space_group": "I4/m", "property": "Bader charges", "method": {"name": "r²SCAN, with Bader's analysis of the density", "program": "our DFT code", "known_error": "In our tests on over 100 crystals, our DFT code's and VASP's mean charges of an element differed by 0.01 e in the median, and by about 0.3 e at most, in perchlorates, where our DFT code's match a calculation with all the electrons."}, "notes": ["A Bader charge is not an oxidation state: in a salt it's usually smaller, and in an alloy it also counts how the atoms share the space.", "Our own script averages the atoms' charges, and gives any maximum of the density on a bond between two like atoms of a non-metal or metalloid to those atoms.", "Electrons between the atoms, as in an electride, count as an atom's unless the density has a maximum there.", "The values leave out spin–orbit coupling."], "caution": "The crystal's structure or ground state is in some doubt; see the notes after the results.", "values": {"mean_charges_e": {"Bi": 2.23, "O": -1.11}, "mean_basin_volumes_Å3": {"Bi": 16.7, "O": 16.5}}, "structure": {"cell": {"a": 11.593, "c": 3.546}, "sites": [["Bi", "8h", 0.1571, 0.3448, 0], ["O", "8h", 0.0319, 0.665, 0], ["O", "8h", 0.2729, 0.6623, 0]], "relaxed_in": "r²SCAN", "starting_structure": "a calculated one from the Materials Project"}, "ground_state": {"method": "r²SCAN", "program": "our DFT code", "energy_above_hull_meV_per_atom": 198, "magnetic_order": "none"}, "notes_on_the_results": {"notes": ["The basins leave out 17% of the cell, where the density is under 0.001 electrons per bohr³.", "The remaining notes are on the crystal's structure and ground state.", "Another structure of this formula, a measured one (COD 9009765) in space group C2/c, lies 198 meV per atom below the crystal.", "By the formula's charges, its Bi has a partly filled s shell, so in the real crystal those ions may split into two valences and open a gap. In our tests BaBiO₃, SrBiO₃ and BiO₂ were metals with one Bi site, but had gaps in lower forms with two."]}, "run_times": {"this_property": ["Our DFT code, r²SCAN single point with Bader charges (12 atoms, 375 k-points): 9 s on 16 vCPUs (AMD EPYC)."]}}